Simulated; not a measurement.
{"material": "amorphous Ti₅₆Al₄₄ oxide", "nominal_atomic_percent": {"Al": 15.83, "O": 64.03, "Ti": 20.14}, "how_its_cells_were_made": "The learned potential PET-MAD-S 1.6 cooled 6 melts of about 101 atoms (starting temperature 3100 to 3600 K) at 67 to 78 K/ps, with its pressure corrected to DFT's, to 45% of their starting temperature, and then to 300 K in a few ps. VASP, in r²SCAN+rVV10 without spin, then relaxed each glass's atoms and volume at 0 K. Springs kept the hot anions from pairing. So fast a quench leaves more disorder than a real glass has, and the composition may really crystallise or unmix.", "cell": "Number 4 of 6. One cell's values scatter about the glass's.", "atoms_in_the_cell": {"Al": 16, "O": 64, "Ti": 20}, "structure": {"method": "A learned potential's quench, last relaxed in r²SCAN+rVV10 by our DFT code.", "cubic_cell_side_angstrom": 10.359, "positions_angstrom": {"Al": [[1.83, 6.33, 6.69], [7.2, 0.98, 0.65], [9.29, 9.44, 2.44], [7.77, 3.8, 9.64], [2.12, 6.75, 0.55], [6.98, 5.36, 5.33], [6.82, 10.22, 4.43], [4.48, 2.94, 1.35], [4.17, 8.55, 4.99], [1.98, 0.6, 1.94], [10.0, 9.59, 6.73], [10.12, 7.79, 10.23], [8.68, 7.59, 4.68], [10.3, 6.06, 2.28], [7.06, 4.74, 2.15], [5.82, 7.42, 3.37]], "O": [[2.84, 0.65, 9.19], [8.81, 5.1, 2.32], [4.72, 5.9, 8.7], [3.01, 5.04, 6.82], [6.24, 9.65, 0.56], [2.12, 7.85, 7.46], [1.71, 6.99, 2.29], [0.21, 3.62, 0.36], [10.34, 2.59, 2.86], [3.69, 9.88, 6.18], [0.37, 5.67, 7.41], [7.3, 2.77, 8.29], [4.21, 8.93, 8.95], [7.13, 5.9, 7.09], [2.85, 9.21, 3.97], [2.83, 2.38, 1.74], [1.48, 8.29, 10.12], [6.49, 7.22, 9.75], [1.96, 1.55, 6.64], [4.55, 2.28, 5.62], [0.68, 10.07, 8.14], [8.92, 8.54, 0.9], [2.06, 1.31, 3.7], [8.93, 4.92, 8.86], [8.29, 9.3, 3.98], [5.57, 9.09, 3.94], [6.75, 4.69, 0.35], [2.38, 3.63, 4.94], [9.71, 3.09, 5.52], [0.72, 9.67, 2.51], [1.95, 6.72, 4.99], [6.31, 0.3, 6.1], [0.21, 6.25, 0.54], [5.45, 1.64, 0.59], [4.25, 7.01, 4.03], [3.85, 6.96, 0.7], [4.51, 3.23, 7.9], [7.07, 2.88, 5.93], [4.98, 7.81, 6.49], [3.19, 4.65, 2.92], [8.11, 2.58, 0.52], [8.05, 0.24, 9.55], [8.94, 5.68, 5.37], [7.42, 4.19, 3.96], [2.05, 5.55, 9.51], [8.59, 0.62, 1.82], [5.24, 4.82, 5.07], [9.24, 8.01, 6.33], [3.39, 10.12, 1.24], [5.35, 0.78, 8.42], [4.2, 4.27, 0.22], [9.86, 7.5, 3.35], [0.76, 9.57, 5.35], [7.04, 6.95, 4.51], [0.64, 4.85, 3.42], [6.81, 8.75, 7.94], [5.62, 3.56, 2.54], [10.06, 2.57, 8.32], [6.54, 1.36, 3.62], [0.82, 1.08, 0.45], [2.04, 3.24, 8.56], [6.17, 6.35, 2.07], [8.94, 0.61, 6.6], [9.14, 7.72, 8.8]], "Ti": [[2.2, 0.3, 5.23], [5.31, 9.71, 7.29], [5.95, 2.87, 4.32], [1.89, 3.28, 3.19], [5.34, 6.11, 0.32], [9.06, 6.35, 7.45], [0.44, 4.4, 9.19], [3.05, 3.05, 6.56], [3.51, 4.53, 8.94], [5.91, 7.04, 7.9], [8.82, 2.33, 6.93], [2.35, 9.07, 8.68], [3.52, 5.37, 4.54], [9.78, 2.06, 1.25], [7.6, 8.92, 9.73], [1.43, 8.12, 3.64], [9.4, 4.22, 4.14], [5.85, 2.16, 7.24], [1.26, 1.41, 8.85], [4.56, 10.36, 10.32]]}}, "density": {"method": "The volume that VASP's r²SCAN+rVV10 gave after the learned potential's quench.", "known_error": "It was 4% from the measured density (root mean square) in 45 oxide glasses and dense films.", "g_per_cm3": 3.6}, "thermal_conductivity": {"method": "Calculated by the harmonic theory of Allen and Feldman, in r²SCAN+rVV10 without spin, by our plane-wave PAW DFT code. That relaxed the cell's atoms again at its volume, to 0.003 eV/Å, and found its force constants by perturbation theory, at 500 eV and Γ. They were interpolated to 4×4×4 wavevectors, with the long-ranged forces of the Born charges. A mode's diffusivity sums its couplings to the others by the heat flux, and we gave that sum's delta function a Gaussian's standard deviation of 1.3 meV, which is four spacings of the lower half of the modes. The modes have Bose–Einstein statistics, and the structure is frozen at every temperature. Anharmonicity, the long free paths of sound waves, any electrons' heat and a film's interfaces are left out.", "known_error": "It usually reads low, and it failed its check on films. For about 55 bulk oxide glasses at room temperature, it gave a median 0.8 of the measured value, and 0.65 to 1.1 for eight in ten. About a quarter of those were measured as diffusivities, which we multiplied by our own heat capacities. For 19 oxide and nitride films the median was 0.8 too, but that range was 0.5 to 1.6, and it predicted the changes between one laboratory's films no better than assuming none. In–Zn and In–Ga–Zn oxides read 0.45 to 0.75, and no oxide of Hf or Zr could be checked. Other temperatures are nearly unchecked, and the cold values can be much lower still, as Si₃N₄'s was at 100 K.", "at_300_k_w_per_m_k": 1.29, "along_x_y_and_z_at_300_k_w_per_m_k": [1.41, 1.27, 1.2], "by_temperature_w_per_m_k": {"100 K": 0.527, "150 K": 0.811, "200 K": 1.02, "250 K": 1.18, "300 K": 1.29, "400 K": 1.44, "500 K": 1.53, "600 K": 1.58}}, "dielectric_response": {"method": "Perturbation theory in r²SCAN+rVV10 by our DFT code, on a shifted 2×2×2 mesh, with the ions' part from the harmonic modes at Γ. One soft mode can dominate that part in a cell.", "known_error": "These weren't themselves checked against measurements. In 356 oxide cells both constants were a median 2% above those of a method in VASP, whose static constant erred by about 25% against measured oxides. That one was 1.6 to 1.8 times too high for five of nine films with much La or Zr, and only 0.4 to 0.6 of the four highest measured constants, those of Nb₂O₅, SrTa₂O₆, LaLuO₃ and a bismuth borate.", "electronic_dielectric_constant": 4.28, "static_dielectric_constant": 17.6, "mean_born_charges_e": {"Al": 3.15, "O": -2.27, "Ti": 4.73}}, "run_times": ["r²SCAN+rVV10 relaxation, perturbation theory with a field and Allen–Feldman sums in our DFT code (100 atoms): 444 s on 16 vCPUs (AMD EPYC)."]}